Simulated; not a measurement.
{"series": "Exchange of hydroxide, oxide or water for H₂O₂, to give M(VI) with 2 × peroxide, at a net charge of 0", "what_changes": "the element M", "about": "These values are gathered from the members' own records, and the series may have further members that aren't given here. A pair of members is compared in the methods that have both. The methods disagree on it if two put it in opposite orders, each by more than any stated margin, and it's otherwise too close to tell if one is within that margin. Signs are counted likewise. A percentage is null where the mean size is within the margin. Agreement between methods doesn't show that they're right.", "quantities": [{"quantity": "log₁₀ K of exchange, with 12 outer waters", "methods_and_checks": ["Single points in def2-TZVPD and SMD water, with any CCSD(T) in a local approximation (DLPNO) and near its basis limit, on B3LYP-D4's structures and vibrations of the lowest forms that a learned potential proposed, at 25 °C. Any CCSD(T) has ωB97M-V's outer waters. All methods share their arrangements, which scatter by about 6 kJ/mol a solute, so small differences between members may be chance. We found too few measured constants of this sort to check it. As a rough guide, this is the check of our binding constants. Against 553 binding constants that were measured, or follow from measured constants, ωB97M-V's values with 12 outer waters were 2.5 powers of ten off on average (50% of their mean size), with a mean error of +1.8.", {"for": ["Cr", "Mo", "W"], "about": "The local approximation can err more for a metal's oxo ions than for other species. On seven such reactions it was within 0.04 eV of canonical CCSD(T) for four, and off by 1.0, 2.2 and 2.3 powers of ten for the rest, the last being for HMnO₄'s pKa with no outer waters, which it puts at −2.0 against the canonical −4.3 (about 50% off)."}], "members": [{"member": "Cr", "note": "[CrO₂(O₂)(H₂O)] + H₂O₂ ⇌ [CrO(O₂)₂(H₂O)] + H₂O. Its record lists a doubt.", "ωB97M-V": 3.8, "PBE0-D3(BJ)": 2.3, "r²SCAN-D4": 3.3, "CCSD(T)": 3.2}, {"member": "Mo", "note": "[MoO₂(O₂)(H₂O)₂] + H₂O₂ ⇌ [MoO(O₂)₂(H₂O)₂] + H₂O.", "ωB97M-V": 5.6, "PBE0-D3(BJ)": 4.3, "r²SCAN-D4": 5.9, "CCSD(T)": 6.7}, {"member": "Ru", "note": "[RuO(O₂)(OH)₂(H₂O)] + H₂O₂ ⇌ [RuO(HO₂)(O₂)(OH)(H₂O)₂]. For a cluster of [RuO(O₂)(OH)₂(H₂O)]: Its O₂ has a spin population of 1.0 in ωB97M-V, and so is largely a radical. The centre's oxidation state is only formal. For a cluster of [RuO(HO₂)(O₂)(OH)(H₂O)₂]: Its O₂ has a spin population of 1.0 in ωB97M-V, and so is largely a radical. The centre's oxidation state is only formal. Its record lists a doubt.", "ωB97M-V": 1.6, "PBE0-D3(BJ)": 0.9, "r²SCAN-D4": 3.4}, {"member": "W", "note": "[WO(O₂)(OH)₂(H₂O)₂] + H₂O₂ ⇌ [WO(O₂)₂(H₂O)₂] + 2 H₂O.", "ωB97M-V": 2.9, "PBE0-D3(BJ)": 5.2, "r²SCAN-D4": 4.3}]}, {"quantity": "log₁₀ K of exchange, with no outer waters", "methods_and_checks": ["Single points in def2-TZVPD and SMD water, with any CCSD(T) in a local approximation (DLPNO) and near its basis limit, on B3LYP-D4's structures and vibrations of the lowest forms that a learned potential proposed, at 25 °C. Each species' form was chosen by ωB97M-V, allowing for outer waters, and so needn't be its lowest without them, or in another method. We found too few measured constants of this sort to check it. As a rough guide, this is the check of our binding constants. Against 553 binding constants that were measured, or follow from measured constants, ωB97M-V's values with no outer waters were 9.3 powers of ten off on average (185% of their mean size), with a mean error of +9.3.", {"for": ["Cr", "Mo", "W"], "about": "The local approximation can err more for a metal's oxo ions than for other species. On seven such reactions it was within 0.04 eV of canonical CCSD(T) for four, and off by 1.0, 2.2 and 2.3 powers of ten for the rest, the last being for HMnO₄'s pKa with no outer waters, which it puts at −2.0 against the canonical −4.3 (about 50% off)."}], "members": [{"member": "Cr", "note": "[CrO₂(O₂)(H₂O)] + H₂O₂ ⇌ [CrO(O₂)₂(H₂O)] + H₂O. Its record lists a doubt.", "ωB97M-V": 5.4, "PBE0-D3(BJ)": 5.7, "r²SCAN-D4": 7.6, "LC-ωPBE-D3(BJ)": 5.8, "CCSD(T)": 4.9}, {"member": "Mo", "note": "[MoO₂(O₂)(H₂O)₂] + H₂O₂ ⇌ [MoO(O₂)₂(H₂O)₂] + H₂O.", "ωB97M-V": 6.5, "PBE0-D3(BJ)": 5.6, "r²SCAN-D4": 7.6, "LC-ωPBE-D3(BJ)": 6.1, "CCSD(T)": 7.6}, {"member": "Ru", "note": "[RuO(O₂)(OH)₂(H₂O)] + H₂O₂ ⇌ [RuO(HO₂)(O₂)(OH)(H₂O)] + H₂O. For [RuO(O₂)(OH)₂(H₂O)]: Its O₂ has a spin population of 1.0 in ωB97M-V, and so is largely a radical. The centre's oxidation state is only formal. For [RuO(HO₂)(O₂)(OH)(H₂O)]: Its O₂ has a spin population of 1.0 in ωB97M-V, and so is largely a radical. The centre's oxidation state is only formal. Its record lists a doubt.", "ωB97M-V": 3.5, "r²SCAN-D4": 7.5, "LC-ωPBE-D3(BJ)": 3.3}, {"member": "W", "note": "[WO(O₂)(OH)₂(H₂O)₂] + H₂O₂ ⇌ [WO(O₂)₂(H₂O)₂] + 2 H₂O.", "ωB97M-V": 2.4, "PBE0-D3(BJ)": 3.0, "r²SCAN-D4": 3.6, "LC-ωPBE-D3(BJ)": 2.4}]}, {"quantity": "the product's shortest bond from the centre to that ligand, in Å", "methods_and_checks": ["B3LYP-D4 in C-PCM water, with no outer waters. Each species' form was chosen by ωB97M-V, allowing for outer waters, and so needn't be its lowest without them, or in another method."], "members": [{"member": "Cr", "note": "In [CrO(O₂)₂(H₂O)].", "B3LYP-D4": 1.801}, {"member": "Mo", "note": "In [MoO(O₂)₂(H₂O)₂].", "B3LYP-D4": 1.927}, {"member": "Ru", "note": "In [RuO(HO₂)(O₂)(OH)(H₂O)]. For [RuO(HO₂)(O₂)(OH)(H₂O)]: Its O₂ has a spin population of 1.0 in ωB97M-V, and so is largely a radical. The centre's oxidation state is only formal.", "B3LYP-D4": 1.866}, {"member": "W", "note": "In [WO(O₂)₂(H₂O)₂].", "B3LYP-D4": 1.935}]}]}